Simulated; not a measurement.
{"material": "Fd-3m TiW(111) [bcc (111)] on P6₃/mmc C(0001)", "family": "joints between two conductors", "design": {"substrate": "C P6_3/mmc", "film": "TiW", "fit": 1}, "method": "One abrupt interface between two stoichiometric slabs in vacuum, at 0 K, with the film strained to the substrate. Indices are on the axes of each space group's standard setting. Each crystal was relaxed beforehand in r²SCAN+rVV10 in VASP. The learned potential PET-MAD ranked its faces and endings, and with D3 chose the arrangement, and but for magnetic metals and some other magnets set the film's thinning and inner displacements and each slab's far face, which DFT holds as they are. r²SCAN+rVV10 in our DFT code (PAW, 480 eV, dipole correction) relaxed up to 6 Å on each side of the interface, and the same atoms of each slab alone, for up to three pairs of endings. The values are those of the pair with the highest work of separation less the cost of its two cuts, which is the potential's less what the bare slabs gain in DFT. That pair's bare film is then compared, by its shape, with a table, made once beforehand, of the substrates that this library's calculations relaxed for the same cut of its face. Here the most like of them lies clearly above the lowest in a cell that tiles this one, of those with no more paired anions. So the film is also started from that lowest slab, strained to fit, and relaxed and run in the same way as the search's. It ends 0.21 J/m² lower, so the work of separation, the film's bare levels and the contact potential are that film's.", "check_against_measurements": {"summary": "The works were compared with published values for 30 pairs. The 6 pairs of solid elements, whose values rest on estimated surface energies, were 0.27 J/m² off (root mean square), but the 24 of a metal on a carbide, nitride or boride, mostly measured as liquid drops and then raised by 28% (the median by which the solid metals' calculated surface energies exceed their liquids' measured surface tensions), were 1.3 J/m² too high on average, and their differences hardly beat predicting none (1.15 against 1.26 J/m²). The work functions of 41 faces, nearly all of elements, were 0.31 eV off, and 0.11 eV too low on average. Works between other compounds, and the distance, are unchecked. About a fifth of the library was added after this comparison: most of its magnets, ordered alloys and semimetals, every crystal of over 24 atoms, and those with Pr, Nd or a noble gas.", "properties": {"work of separation": {"bar": "missed, with an error in a change of 1.18 J/m², against a bar of 0.45 and 1.44 for predicting no change", "least_change_taken_as_resolved": "1.45 J/m²"}, "contact potential": {"bar": "missed, with an error in a change of 0.41 eV, against a bar of 0.30 and 0.82 for predicting no change", "least_change_taken_as_resolved": "0.45 eV"}}}, "warnings": ["Under this face, TiW's ordered cell has planes with unlike shares of Ti and W, where a random alloy's are alike. So its bare levels and the values belong to this ordering and ending, and needn't be the alloy's.", "TiW is a small ordered cell, which stands for a crystal whose mixed atoms are usually disordered.", "Nothing tests how far the two crystals would react in time, or whether this interface could be grown. Other faces, endings or oxygen contents can give very different values."], "caution": "Some of these results are doubtful; see the notes after them.", "substrate": {"formula": "C", "space_group": "P6_3/mmc", "lattice_lengths_A": [2.456, 2.456, 6.64], "face": "(0001)", "cells_in_the_ending": 1, "outer_planes_before_relaxing": "C₂, C₂ at 3.3 Å", "bare_work_function_eV": 4.32}, "film": {"formula": "TiW", "space_group": "Fd-3m", "lattice_lengths_A": [6.341, 6.341, 6.341], "face": "(111)", "cells_in_the_ending": 1, "outer_planes_before_relaxing": "Ti, Ti at 0.9 Å, W at 1.8 Å, W at 2.7 Å", "on_the_relaxed_bare_face": "each element's outermost atom lies at a depth of 0.0 Å for Ti and 2.3 Å for W", "note": "The lattice lengths are the unstrained crystal's, and the bare levels the strained film's.", "bare_work_function_eV": 3.49}, "fit": "4 cells of TiW(111) on 13 of C(0001), with [01-1] along [7-5-20], in 67.9 Å² and 168 atoms; the film is strained by −1.2% and −1.2% in the plane and +1.4% along its normal", "values": {"work_of_separation_J_per_m2": 1.57, "shortest_distance_across_A": 2.19, "contact_potential_eV": -0.83}, "standard_errors": {"contact_potential_eV": 0.09}, "definitions": {"work_of_separation_J_per_m2": "The energy to part the interface into two relaxed slabs, with the film still strained.", "shortest_distance_across_A": "The shortest distance between an atom of the substrate and one of the film.", "contact_potential_eV": "The film's work function less the substrate's, on the bare faces that join.", "standard_errors": "Rough allowances for tied endings, a field in a slab, charge in r²SCAN's bands or a semimetal's gap on the k-mesh. They aren't statistical, and leave out the method's own error."}, "search": ["the learned potential PET-MAD, with D3's dispersion, relaxed 48 placings of 3 pairs of endings, and has a work of separation of 1.31 J/m² for this one, against its own bare slabs", "C ends, before relaxing and in one cell of its face, in C₂, C₂ at 3.3 Å", "TiW ends, before relaxing and in one cell of its face, in Ti, Ti at 0.9 Å, W at 1.8 Å, W at 2.7 Å", "TiW's indices are on its ordered cell's axes, and its (111) is the (111) face of its parent bcc"], "other_endings": ["with TiW ending in Ti, W at 0.9 Å, W at 1.8 Å, Ti at 2.7 Å, the search's own cells rank 0.39 J/m² behind in the same DFT, and that pair was taken no further", "with TiW ending in W, W at 0.9 Å, Ti at 1.8 Å, Ti at 2.7 Å, the search's own cells rank 0.98 J/m² behind in the same DFT, and that pair was taken no further"], "bonding": "shortest distance across 2.19 Å (Ti–C, the film's atom first); contacts within 1.17 times their covalent radii and 0.7 Å of both atoms' shortest: Ti–C 60.4 per nm² at 2.19–2.72 Å", "structure": {"cell_A": [[-2.456, 8.508, 0.0], [-6.14, -6.381, 0.0], [0.0, 0.0, 40.32]], "symbols": "C C C C C C C C C C C C C C C C C C C C C C C C C C C C C C C C C C C C C C C C C C C C C C C C C C C C C C C C C C C C C C C C C C C C C C C C C C C C C C C C C C C C C C C C C C C C C C C C C C C C C C C C W W Ti Ti W W Ti Ti W W Ti Ti W W Ti Ti W W Ti Ti W W Ti Ti W W Ti Ti W W Ti Ti W W Ti Ti W W Ti Ti W W Ti Ti W W Ti Ti W W Ti Ti W W Ti Ti W W Ti Ti W W Ti Ti", "substrate_atoms": 104, "positions_from_the_learned_potential_A": [[-4.93, -4.26, 7.3], [-4.93, -2.84, 7.3], [-4.92, -4.26, 10.8], [-3.69, -3.55, 10.8], [-4.89, -4.26, 14.28], [-4.89, -2.84, 14.28], [-4.88, -4.3, 17.78], [-3.66, -3.59, 17.79], [-6.16, -2.13, 7.3], [-6.16, -0.71, 7.3], [-6.15, -2.13, 10.8], [-4.92, -1.42, 10.8], [-6.12, -2.13, 14.27], [-6.12, -0.71, 14.27], [-6.13, -2.15, 17.66], [-4.91, -1.46, 17.54], [-7.39, -0.0, 7.3], [-7.39, 1.41, 7.3], [-7.37, -0.0, 10.8], [-6.15, 0.71, 10.8], [-7.35, -0.0, 14.27], [-7.35, 1.42, 14.27], [-7.35, -0.03, 17.5], [-6.12, 0.68, 17.52], [-3.7, -2.13, 7.3], [-3.7, -0.71, 7.3], [-3.69, -2.13, 10.8], [-2.46, -1.42, 10.8], [-3.67, -2.13, 14.28], [-3.67, -0.71, 14.27], [-3.68, -2.16, 17.73], [-2.45, -1.45, 17.79], [-4.93, -0.0, 7.3], [-4.93, 1.41, 7.3], [-4.92, -0.0, 10.8], [-3.69, 0.71, 10.8], [-4.89, -0.0, 14.26], [-4.89, 1.42, 14.27], [-4.9, -0.04, 17.5], [-3.68, 0.68, 17.62], [-6.16, 2.12, 7.3], [-6.16, 3.54, 7.3], [-6.15, 2.12, 10.8], [-4.92, 2.83, 10.8], [-6.12, 2.13, 14.26], [-6.12, 3.54, 14.27], [-6.12, 2.09, 17.5], [-4.88, 2.8, 17.53], [-2.48, -0.0, 7.3], [-2.48, 1.41, 7.3], [-2.46, -0.0, 10.8], [-1.23, 0.71, 10.8], [-2.44, -0.0, 14.28], [-2.44, 1.42, 14.28], [-2.45, -0.03, 17.79], [-1.19, 0.67, 17.83], [-3.7, 2.12, 7.3], [-3.7, 3.54, 7.3], [-3.69, 2.12, 10.8], [-2.46, 2.83, 10.8], [-3.67, 2.13, 14.28], [-3.67, 3.54, 14.28], [-3.67, 2.08, 17.66], [-2.45, 2.79, 17.83], [-4.93, 4.25, 7.3], [-4.93, 5.67, 7.3], [-4.92, 4.25, 10.8], [-3.69, 4.96, 10.8], [-4.89, 4.25, 14.28], [-4.89, 5.67, 14.28], [-4.88, 4.21, 17.72], [-3.65, 4.94, 17.79], [-0.02, -0.0, 7.3], [-6.16, -4.97, 7.3], [-0.01, -0.0, 10.8], [-7.37, 2.83, 10.8], [-8.58, 2.12, 14.28], [-6.12, -4.96, 14.28], [-8.57, 2.09, 17.66], [-7.34, 2.79, 17.62], [-1.25, 2.12, 7.3], [-1.25, 3.54, 7.3], [-1.23, 2.12, 10.8], [-6.15, -3.55, 10.8], [-1.21, 2.12, 14.28], [-1.21, 3.54, 14.28], [-1.21, 2.09, 17.66], [-6.13, -3.57, 17.83], [-2.48, 4.25, 7.3], [-2.48, 5.67, 7.3], [-2.46, 4.25, 10.8], [-7.37, -1.42, 10.8], [-2.44, 4.25, 14.28], [-2.44, 5.67, 14.27], [-2.43, 4.23, 17.79], [-7.34, -1.44, 17.62], [-3.7, 6.38, 7.3], [-1.25, -0.71, 7.3], [-3.69, 6.38, 10.8], [-2.46, 7.09, 10.8], [-3.67, 6.38, 14.28], [-1.21, -0.71, 14.28], [-3.66, 6.36, 17.72], [-2.44, 7.07, 17.53], [-4.27, -1.1, 33.02], [-3.65, 1.38, 32.3], [-6.11, 0.68, 31.59], [-4.27, -1.1, 30.51], [-3.66, 1.38, 29.6], [-6.12, 0.67, 28.69], [-4.27, -1.1, 27.77], [-3.66, 1.38, 26.84], [-6.12, 0.68, 25.91], [-4.27, -1.1, 24.99], [-3.66, 1.38, 24.09], [-6.12, 0.67, 23.12], [-4.25, -1.09, 22.22], [-3.68, 1.39, 21.35], [-6.12, 0.67, 20.31], [-4.03, -0.8, 19.5], [-2.43, 6.34, 33.02], [-7.95, 2.45, 32.3], [-1.81, -0.39, 31.59], [-2.43, 6.35, 30.51], [-7.96, 2.44, 29.6], [-1.82, -0.39, 28.69], [-2.43, 6.35, 27.77], [-7.96, 2.45, 26.84], [-1.82, -0.39, 25.91], [-2.43, 6.35, 24.99], [-7.96, 2.45, 24.09], [-1.81, -0.41, 23.1], [-2.44, 6.32, 22.22], [-7.95, 2.42, 21.35], [-1.67, -0.42, 20.21], [-2.3, 5.99, 19.5], [-5.5, 3.15, 33.02], [-4.88, 5.64, 32.3], [-4.88, -3.58, 31.59], [-5.5, 3.16, 30.51], [-4.89, 5.64, 29.6], [-4.89, -3.58, 28.69], [-5.5, 3.16, 27.77], [-4.89, 5.64, 26.84], [-4.89, -3.58, 25.91], [-5.5, 3.16, 24.99], [-4.89, 5.64, 24.08], [-4.87, -3.57, 23.1], [-5.52, 3.17, 22.22], [-4.89, 5.64, 21.32], [-4.92, -3.44, 20.21], [-5.88, 3.22, 19.5], [-1.2, 2.09, 33.02], [-6.72, -1.81, 32.3], [-3.04, 3.87, 31.59], [-1.2, 2.09, 30.51], [-6.73, -1.81, 29.6], [-3.05, 3.86, 28.69], [-1.2, 2.09, 27.77], [-6.73, -1.81, 26.84], [-3.05, 3.87, 25.91], [-1.2, 2.09, 24.99], [-6.73, -1.81, 24.09], [-3.06, 3.87, 23.1], [-1.21, 2.09, 22.28], [-6.71, -1.79, 21.35], [-3.15, 3.76, 20.22], [-1.21, 2.1, 19.74]], "relaxed_positions_A": [[-4.93, -4.26, 7.3], [-4.93, -2.84, 7.3], [-4.92, -4.26, 10.8], [-3.69, -3.55, 10.8], [-4.82, -4.38, 14.12], [-4.82, -2.96, 14.13], [-4.88, -4.3, 17.36], [-3.68, -3.59, 17.61], [-6.16, -2.13, 7.3], [-6.16, -0.71, 7.3], [-6.15, -2.13, 10.8], [-4.92, -1.42, 10.8], [-6.04, -2.26, 14.12], [-6.05, -0.84, 14.13], [-6.1, -2.17, 17.39], [-4.88, -1.47, 17.45], [-7.39, -0.0, 7.3], [-7.39, 1.41, 7.3], [-7.37, -0.0, 10.8], [-6.15, 0.71, 10.8], [-7.27, -0.13, 14.13], [-7.27, 1.29, 14.12], [-7.33, -0.06, 17.44], [-6.11, 0.66, 17.47], [-3.7, -2.13, 7.3], [-3.7, -0.71, 7.3], [-3.69, -2.13, 10.8], [-2.46, -1.42, 10.8], [-3.59, -2.26, 14.14], [-3.59, -0.84, 14.13], [-3.66, -2.15, 17.65], [-2.41, -1.45, 17.62], [-4.93, -0.0, 7.3], [-4.93, 1.41, 7.3], [-4.92, -0.0, 10.8], [-3.69, 0.71, 10.8], [-4.82, -0.13, 14.13], [-4.82, 1.29, 14.13], [-4.88, -0.04, 17.48], [-3.65, 0.65, 17.35], [-6.16, 2.12, 7.3], [-6.16, 3.54, 7.3], [-6.15, 2.12, 10.8], [-4.92, 2.83, 10.8], [-6.05, 2.0, 14.13], [-6.05, 3.42, 14.13], [-6.12, 2.07, 17.45], [-4.88, 2.78, 17.41], [-2.48, -0.0, 7.3], [-2.48, 1.41, 7.3], [-2.46, -0.0, 10.8], [-1.23, 0.71, 10.8], [-2.36, -0.13, 14.12], [-2.36, 1.29, 14.12], [-2.42, -0.05, 17.37], [-1.19, 0.66, 17.4], [-3.7, 2.12, 7.3], [-3.7, 3.54, 7.3], [-3.69, 2.12, 10.8], [-2.46, 2.83, 10.8], [-3.59, 2.0, 14.12], [-3.59, 3.42, 14.13], [-3.66, 2.08, 17.37], [-2.42, 2.77, 17.42], [-4.93, 4.25, 7.3], [-4.93, 5.67, 7.3], [-4.92, 4.25, 10.8], [-3.69, 4.96, 10.8], [-4.82, 4.13, 14.14], [-4.82, 5.55, 14.14], [-4.9, 4.19, 17.62], [-3.64, 4.89, 17.61], [-0.02, -0.0, 7.3], [-6.16, -4.97, 7.3], [-0.01, -0.0, 10.8], [-7.37, 2.83, 10.8], [-8.5, 2.0, 14.12], [-6.05, -5.09, 14.11], [-8.56, 2.07, 17.35], [-7.33, 2.79, 17.31], [-1.25, 2.12, 7.3], [-1.25, 3.54, 7.3], [-1.23, 2.12, 10.8], [-6.15, -3.55, 10.8], [-1.13, 2.0, 14.11], [-1.13, 3.42, 14.12], [-1.19, 2.07, 17.32], [-6.12, -3.59, 17.43], [-2.48, 4.25, 7.3], [-2.48, 5.67, 7.3], [-2.46, 4.25, 10.8], [-7.37, -1.42, 10.8], [-2.36, 4.12, 14.12], [-2.36, 5.55, 14.13], [-2.42, 4.2, 17.37], [-7.34, -1.47, 17.33], [-3.7, 6.38, 7.3], [-1.25, -0.71, 7.3], [-3.69, 6.38, 10.8], [-2.46, 7.09, 10.8], [-3.59, 6.25, 14.14], [-1.13, -0.83, 14.12], [-3.63, 6.32, 17.62], [-2.42, 7.04, 17.4], [-4.29, -1.05, 32.74], [-3.67, 1.44, 32.02], [-6.13, 0.73, 31.31], [-4.29, -1.04, 30.23], [-3.68, 1.44, 29.32], [-6.13, 0.73, 28.41], [-4.29, -1.04, 27.49], [-3.68, 1.44, 26.56], [-6.14, 0.73, 25.63], [-4.29, -1.04, 24.71], [-3.68, 1.43, 23.87], [-6.15, 0.78, 22.82], [-4.31, -1.06, 21.93], [-3.68, 1.42, 21.31], [-6.12, 0.71, 19.86], [-3.51, -0.37, 19.4], [-2.44, 6.4, 32.74], [-7.97, 2.5, 32.02], [-1.83, -0.33, 31.31], [-2.45, 6.4, 30.23], [-7.98, 2.5, 29.32], [-1.84, -0.34, 28.41], [-2.45, 6.4, 27.49], [-7.98, 2.5, 26.56], [-1.84, -0.33, 25.63], [-2.45, 6.4, 24.71], [-7.99, 2.51, 23.87], [-1.85, -0.33, 22.61], [-2.45, 6.43, 21.91], [-7.99, 2.55, 21.28], [-0.83, -0.7, 19.43], [-2.17, 5.33, 19.37], [-5.51, 3.21, 32.74], [-4.9, 5.69, 32.02], [-4.9, -3.52, 31.31], [-5.52, 3.21, 30.23], [-4.91, 5.69, 29.32], [-4.91, -3.53, 28.41], [-5.52, 3.21, 27.49], [-4.91, 5.69, 26.56], [-4.91, -3.52, 25.63], [-5.52, 3.21, 24.71], [-4.9, 5.71, 23.74], [-4.86, -3.53, 22.66], [-5.5, 3.22, 21.92], [-4.87, 5.69, 21.06], [-5.13, -2.63, 19.49], [-6.47, 3.43, 19.35], [-1.22, 2.14, 32.74], [-6.74, -1.75, 32.02], [-3.06, 3.92, 31.31], [-1.22, 2.15, 30.23], [-6.75, -1.75, 29.32], [-3.06, 3.92, 28.41], [-1.22, 2.15, 27.49], [-6.75, -1.75, 26.56], [-3.07, 3.92, 25.63], [-1.22, 2.15, 24.71], [-6.75, -1.74, 23.86], [-3.08, 3.97, 22.66], [-1.24, 2.17, 22.06], [-6.75, -1.76, 21.31], [-3.76, 3.19, 19.43], [-1.21, 2.06, 19.51]], "largest_force_eV_per_A": 0.087}, "notes_on_the_results": {"warnings": ["C has few states at its Fermi level, which its faces, strain or doping can therefore move, and it's calculated without spin–orbit coupling. On this k-mesh its slab shows a gap of 0.18 eV, within which that level is unsure, and the standard errors allow half of it.", "The joined cell has rearranged, moving an atom of Ti in TiW by 1.3 Å, and another search could end elsewhere.", "Alone, the slab of TiW has rearranged, moving an atom of Ti by 2.7 Å. Its bare levels are that slab's, and the work is measured against it.", "The joined cell is the search's own, and wasn't started again from the lower bare film, so it may not be the lowest. A lower one would have a higher work, and could have another line-up and dipole.", "The comparison with measurements had each search's own bare slabs and joined cell, so it doesn't test a work that is found this way."]}, "run_times": ["structure search with the learned potential PET-MAD and D3 (168 atoms): 1,166 s on 16 vCPUs (AMD EPYC).", "r²SCAN+rVV10 relaxation of a slab in our DFT code, 11 runs (64 to 168 atoms): 47 to 1,283 s each on 16 vCPUs (AMD EPYC, Intel Xeon).", "r²SCAN+rVV10 single point of a slab in our DFT code, 6 runs (64 to 168 atoms): 51 to 449 s each on 60 vCPUs (AMD EPYC, Intel Xeon).", "r²SCAN+rVV10 single point of a slab in our DFT code (104 atoms): 469 s on 16 vCPUs (AMD EPYC).", "r²SCAN+rVV10 relaxation of the film that starts from the table's slab in our DFT code (64 atoms): 57 s on 16 vCPUs (Intel Xeon).", "r²SCAN+rVV10 single point of the film that starts from the table's slab in our DFT code (64 atoms): 471 s on 60 vCPUs (Intel Xeon)."]}